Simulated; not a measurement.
{"fragment": "SiI2OCH3", "formula": "SiCH3OI2", "face": "TaSi₂(10-12)", "about": "Part of a network of reactions for the thermal atomic layer deposition of TaSi2 on itself. The slab was cut from the crystal at rev-vdW-DF2's lattice (a = 4.800, c = 6.586 Å), and is 7.6 Å thick, with its lowest 52% of atoms held and Si outermost. In rev-vdW-DF2 it had the lowest surface energy of 24 endings of 6 low-index faces that aren't polar, each in its smallest cell, at chemical potentials midway between those of the film's equilibria with its two neighbouring solids. In rev-vdW-DF2's tests of this slab with Cl, CO and an adatom, a finer k-mesh than the energies' moved an energy of adsorption by up to 0.009 eV (0.6%), a wider cell (where the site was the same) by 0.01 eV (0.7%), and more held layers by 0.06 eV (3.8%), where the percentages are of those energies' mean size.", "method": "Plane-wave PAW DFT. rev-vdW-DF2 made the structures and vibrations, from starts that learned potentials proposed, and r²SCAN+rVV10, optB88-vdW and RPBE are single points on those structures. optB88-vdW is close kin to rev-vdW-DF2, so their agreement shows little, and RPBE has no dispersion, so it binds large fragments too weakly. A star marks what is adsorbed. Each fragment is alone in its cell on a clean face, where a film that grows is crowded and rough. Energies are electronic, with no zero-point energy unless they say so. The slab is Ta27Si60, with its lowest 45 atoms held, in a cell of 1.53 nm² by 25 Å, with a dipole correction. Its k-mesh is 2×2 shifted for structures and 3×3 shifted for energies, which are extrapolated from a Gaussian smearing of 0.2 eV. Each energy had a search for lower electronic states. rev-vdW-DF2's also tested for a magnet, and the other methods have spin only where it found one. Free molecules and solids were relaxed in rev-vdW-DF2 too, in cells and meshes of their own, and each method has one cutoff for them and the slab. Atoms count as bonded within 1.22 times the sum of their covalent radii plus 0.1 Å, and hollows of different stacking aren't told apart. Wavenumbers are with the slab held still, so by the reduced mass the stretch of a bond to one of its atoms is too low, by up to about half where that atom is much the lighter.", "search": "The learned potential PET-MAD relaxed 112 starts, which were made by docking it at random sites. It then tried 96 changes to the lowest. Another learned potential relaxed 144 more starts. DFT relaxed 5 of the proposed structures.", "known_errors": ["Against 9 binding energies of H, O and small molecules on Ru, Rh and Ir, derived from measurements, the mean absolute error was 0.33 eV (29% of the mean size) in rev-vdW-DF2, 0.49 (43%) in r²SCAN+rVV10, 0.33 (29%) in optB88-vdW and 0.29 (25%) in RPBE. In rev-vdW-DF2, all of them were too strong. RPBE's error is mostly that of NH₃ and two alkanes, which it binds too weakly or not at all. In rev-vdW-DF2, 7 differences between them of over 0.2 eV (0.61 on average) were 25% off, and 100% had the right sign. So rev-vdW-DF2 missed our pass mark (0.2 eV and 25%, with differences under 50% off and 85% right in sign). Trends between faces are barely tested. No measured case had a halogen, a precursor or a large ligand, or was on Mo or a compound.", "A random 75 early fragments were searched again, about three times as hard and from another seed. In rev-vdW-DF2 that found a state over 0.1 eV lower (3% of a mean formation energy) in 6 of them, by at most 0.8 eV. The larger ones among them had had about 50 to 65 starts on PET-MAD, where later ones have 112."], "first_starts_that_became_something_else_on_PET-MAD": {"SiIOCH3* + I*": 39, "SiOCH3* + 2 I*": 4, "CH3O* + 2 I* + Si*": 1}, "formation_energy_eV": {"reaction": "CH4(g) + H2O(g) + SiH4(g) + 2 HI(g) → SiI2OCH3* + 4.5 H2(g)", "rev-vdW-DF2": -2.61, "r²SCAN+rVV10": -2.58, "optB88-vdW": -2.68, "RPBE": -0.88, "range": "1.80 eV, 82% of their mean size (0.10 eV without RPBE)", "signs": "agree"}, "in_rev-vdW-DF2": {"bonded": "O to 1 Si; Si to 1 Si and 1 Ta; I to 1 Ta", "bonds_to_the_slab_Å": {"O5–Si(s)": [1.88], "Si6–Ta(s)": [2.54], "Si6–Si(s)": [2.79], "I8–Ta(s)": [3.18]}, "own_bonds_Å": {"C1–H2": 1.1, "C1–H3": 1.1, "C1–H4": 1.1, "C1–O5": 1.46, "O5–Si6": 1.79, "Si6–I7": 2.5, "Si6–I8": 2.63}, "bader_charge_e": -0.64, "bader_charges_e": {"C1": 0.4, "H2": 0.05, "H3": 0.04, "H4": 0.05, "O5": -1.44, "Si6": 1.11, "I7": -0.46, "I8": -0.4}, "work_function_eV": {"clean": 4.94, "with_it": 4.52}, "d_band_centre_of_the_bonded_atoms_when_clean_eV": 0.62, "largest_move_of_a_slab_atom_Å": 0.18, "poses_and_their_eV_above_it_on_the_structures_mesh": [["O to 1 Si; Si to 1 Si and 1 Ta", 0.0], ["O to 1 Si; Si to 1 Si and 1 Ta; I to 1 Ta", 0.0], ["O to 1 Ta; Si to 1 Si and 1 Ta", 0.14], ["O to 1 Si; Si to 1 Si and 1 Ta; I to 1 Si and 1 Ta", 0.21]], "structure_Å": "C1 0.00 0.00 2.85; H2 0.55 -0.16 3.79; H3 -0.63 0.90 2.91; H4 -0.60 -0.88 2.59; O5 0.98 0.18 1.79; Si6 2.41 1.26 1.63; I7 3.59 0.86 3.80; I8 1.21 3.57 2.00; Si(s) 0.74 -0.25 -0.02; Ta(s) 3.10 0.99 -0.79; Ta(s) 1.68 3.89 -1.13"}, "run_times": ["a search for a fragment's poses with the learned potential PET-MAD (95 atoms): 704 s on 16 vCPUs (AMD EPYC).", "relaxations with a learned potential, and not DFT (95 atoms): 29 s on one shared H100.", "rev-vdW-DF2 relaxation of a slab, 6 runs (87 to 95 atoms): 36 to 681 s each on 16 vCPUs (AMD EPYC, Intel Xeon).", "rev-vdW-DF2 single point on a slab, with a search for lower electronic states, 4 runs (87 to 95 atoms): 24 to 376 s each on 16 vCPUs (AMD EPYC).", "r²SCAN+rVV10 single point on a slab, with a search for lower electronic states, 2 runs (87 to 95 atoms): 135 to 266 s each on 16 vCPUs (AMD EPYC).", "optB88-vdW single point on a slab, with a search for lower electronic states, 2 runs (87 to 95 atoms): 43 to 145 s each on 16 vCPUs (AMD EPYC, Intel Xeon).", "RPBE single point on a slab, with a search for lower electronic states, 2 runs (87 to 95 atoms): 48 to 67 s each on 16 vCPUs (AMD EPYC).", "rev-vdW-DF2 force constants of an adsorbate by finite differences in the DFT code, 2 runs (95 atoms): 495 to 571 s each on 16 vCPUs (AMD EPYC)."]}